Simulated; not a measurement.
{"formula": "Al2SeS2", "space_group": "I4_1md", "property": "band gap", "method": {"name": "HSE06, without phonons or spin–orbit coupling, but for the values that name the coupling", "program": "dft", "known_error": "In our tests on 150 semiconductors to which it gave 1 to 4 eV, HSE06 missed the measured gap by 0.3 eV on average, and was up to about 1 eV too narrow in ionic ones."}, "notes": ["HSE06's band edges were sought on its k-mesh, at points where the ground state's bands lie at or near their edges, and where its own levels pointed to a narrower gap. So a place that symmetry doesn't fix is usually taken from those bands, and is only rough.", "Coordinates of k are in the reciprocal axes of the conventional cell."], "values": {"band_gap_eV": 3.81, "gap_type": "indirect", "valence_top_at": "near k = (0.39, 0.39, 0)", "conduction_bottom_at": "Γ", "least_direct_gap_eV": 3.93, "least_direct_gap_at": "Γ", "band_gap_with_spin_orbit_eV": 3.78}, "structure": {"cell": {"a": 6.825, "c": 10.322}, "sites": [["Al", "8b", 0, 0.2252, 0], ["Se", "4a", 0, 0, 0.6149], ["S", "8b", 0, 0.253, 0.219]], "relaxed_in": "r²SCAN+rVV10", "starting_structure": "a calculated one, made by putting other elements into a structure from the Materials Project or the Crystallography Open Database and relaxing it with the learned potential PET-OMat"}, "ground_state": {"method": "r²SCAN+rVV10", "program": "dft", "energy_above_hull_meV_per_atom": 20, "band_gap_eV": 3.29, "magnetic_order": "none"}, "notes_on_the_results": {"notes": ["The gap with spin–orbit coupling is HSE06's, less the 0.03 eV that the coupling takes from the gap in r²SCAN on this structure."]}, "run_times": {"this_property": ["HSE06 single point with band energies (10 atoms, 3×3×3 k-mesh, bands at 5 k-points): 17 s on 16 vCPUs (AMD EPYC).", "r²SCAN single point, 2 runs (10 atoms): 13 s (75 k-points) and 13 s (200 k-points) on 4 vCPUs (AMD EPYC).", "r²SCAN single point with band energies, 2 runs (10 atoms, 75 k-points): 13 s (bands at 35 k-points) and 13 s (bands at 10 k-points) on 4 vCPUs (AMD EPYC).", "r²SCAN+SOC single point with band energies (10 atoms, 75 k-points, with a search for the band edges over many further k-points): 25 s on 16 vCPUs (AMD EPYC).", "Together these used 15 vCPU-minutes.", "Of these, the runs added for a study of the band edges with spin–orbit coupling (methods run: r²SCAN, r²SCAN+SOC) used 10 vCPU-minutes.", "A calculation may also rest on runs that weren't added for it."]}}